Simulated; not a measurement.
{"formula": "AgCoRhF6", "space_group": "P312", "property": "dielectric response", "method": {"name": "r²SCAN+U (U = 2.3 eV on Co) finite displacements for the vibrations and the Born charges, by forces and Berry phases, and HSE06 perturbation theory for the electronic permittivity, at 0 K, in its magnetic order", "program": "dft", "known_error": "In our tests of this method on magnetic insulators in which HSE06 gave a value, most of them with a U, the electronic permittivity was typically 5% from the measured one (12 crystals, whose mean errors reached 10%), and the static one typically 7% (15, many measured at room temperature, whose mean errors reached 21%)."}, "notes": ["Perturbation theory here doesn't take r²SCAN with spin, so the electronic permittivity is HSE06's, on the same structure.", "The indices and the reflectance, at normal incidence, hold well below the gap and above the vibrations, and the polarisability is by Clausius and Mossotti's relation. A single permittivity is a mean over directions, and the single index and the reflectance follow from the mean electronic permittivity. The principal indices are listed lowest first, and the birefringence is their spread.", "Tensors have x along a and y in the plane of a and b, and a Born tensor is that of the atom at its site's listed position, with a row for each direction of the field.", "The listed frequencies are harmonic, at Γ and transverse, with each degenerate set given once. Stability away from Γ wasn't calculated.", "The static permittivity is for a cell that keeps its shape, so it leaves out any part from a piezoelectric strain.", "The remaining notes are on the crystal's structure and ground state.", "In our tests on five chlorides and bromides, the gap in r²SCAN with a U was up to 1.5 eV too narrow. We have tested no fluoride, whose gap may be several eV too narrow.", "r²SCAN+U can choose the wrong magnetic order, or give one to a crystal that really has none."], "caution": "The crystal's structure or ground state is in some doubt; see the notes after the results.", "structure": {"cell": {"a": 5.348, "c": 5.122}, "sites": [["Ag", "1a", 0, 0, 0], ["Co", "1d", "1/3", "2/3", 0.5], ["Rh", "1f", "2/3", "1/3", 0.5], ["F", "6l", 0.3605, 0.0088, 0.7062]], "relaxed_in": "r²SCAN+U (U = 2.3 eV on Co)", "starting_structure": "a calculated one from the Alexandria database"}, "values": {"static_permittivity": 5.35, "electronic_permittivity": 2.66, "ionic_permittivity": 2.69, "refractive_index": 1.63, "principal_refractive_indices": [1.577, 1.658, 1.658], "birefringence": 0.08, "reflectance_below_the_gap": 0.058, "electronic_polarisability_Å3_per_formula_unit": 10.8, "static_permittivity_tensor": [[5.43, 0, 0], [0, 5.43, 0], [0, 0, 5.19]], "electronic_permittivity_tensor": [[2.75, 0, 0], [0, 2.75, 0], [0, 0, 2.49]], "born_charges_e": [{"site": "Ag", "mean": 1.4, "tensor": [[1.31, 0, 0], [0, 1.31, 0], [0, 0, 1.58]]}, {"site": "Co", "mean": 2.2, "tensor": [[2.55, 0, 0], [0, 2.55, 0], [0, 0, 1.5]]}, {"site": "Rh", "mean": 2.65, "tensor": [[2.99, 0, 0], [0, 2.99, 0], [0, 0, 1.98]]}, {"site": "F", "mean": -1.04, "tensor": [[-0.75, -0.29, 0.38], [-0.2, -1.53, 0.25], [0.38, 0.31, -0.84]]}], "infrared_active_frequencies_cm-1": [83, 97, 140, 150, 199, 199, 240, 291, 318, 375, 472, 482, 498], "permittivity_that_each_adds": [0.65, 0.65, 0.0, 0.01, 0.04, 0.1, 0.15, 0.01, 0.05, 0.38, 0.07, 0.42, 0.17], "other_optical_frequencies_cm-1": [219, 407, 501], "highest_polar_longitudinal_frequency_cm-1": 557}, "ground_state": {"method": "r²SCAN+U", "program": "dft", "energy_above_hull_meV_per_atom": 24, "magnetic_order": "ferromagnetic", "kind_of_order_is_decided_in_this_method": false}, "notes_on_the_results": {"notes": ["Of the 2.69 that the ions add to the mean permittivity, 0.65 comes from the vibration at 83 cm⁻¹ (kinetic energy 42% F, 40% Ag and 14% Rh), 0.65 from that at 97 cm⁻¹ (70% Ag, 15% F and 11% Rh) and 0.42 from that at 482 cm⁻¹ (71% F and 29% Rh). The polar vibrations' mean frequency, weighted by what each adds and taken over inverse squares, is 124 cm⁻¹.", "The lowest optical vibration's kinetic energy is 42% F, 40% Ag and 14% Rh, and the highest one's 100% F.", "For comparison, the crystal was relaxed again and calculated wholly in PBEsol, with a U of 3.32 eV on Co. Its volume there is 0.9% smaller. Its gap on the k-mesh is then 1.62 eV. That gives a mean electronic permittivity of 3.49 and a static one of 6.29, with the lowest vibration at 87 cm⁻¹. That relaxation, and any run in PBEsol with phonons or Berry phases, count in this record's times, but not in its values.", "The remaining notes are on the crystal's structure and ground state.", "The magnetic order is undecided, since the lowest states are too close to rank with confidence."]}, "run_times": {"this_property": ["r²SCAN+U finite-difference Γ-point phonons with their ground state (9 atoms, 150 k-points, spin-polarised): 1.7 min on 16 vCPUs (AMD EPYC).", "r²SCAN+U single point with Berry-phase polarisation (9 atoms, 6×6×6 k-mesh, spin-polarised): 21 s on 4 vCPUs (AMD EPYC).", "r²SCAN+U single point with Berry-phase polarisation, 9 runs (9 atoms, 6×6×6 k-mesh, spin-polarised): 11 to 24 s each on 16 vCPUs (AMD EPYC), summing to 2.7 min.", "HSE06 single point (9 atoms, 4×4×4 k-mesh, spin-polarised): 51 s on 16 vCPUs (AMD EPYC).", "HSE06 DFPT permittivity and Born charges with their ground state (9 atoms, 4×4×4 k-mesh, further k-points of its own for the field's response, spin-polarised): 1.9 min on 32 vCPUs (AMD EPYC).", "PBEsol+U single point, 5 runs (9 atoms, spin-polarised): from 7 s (4×4×4 k-mesh, light settings) to 24 s (392 k-points) on 4 vCPUs (AMD EPYC), summing to 55 s.", "PBEsol+U search for the lowest filling of the orbitals, 2 runs (9 atoms, 3×3×3 k-mesh, spin-polarised, light settings): 5 to 17 s each on 4 vCPUs (AMD EPYC).", "PBEsol+U relaxation (9 atoms, 81 k-points, spin-polarised, 5 steps): 14 s on 4 vCPUs (AMD EPYC).", "PBEsol+U single point with band energies, 3 runs (9 atoms, 392 k-points, spin-polarised): from 20 s (bands at 26 k-points) to 28 s (bands at 67 k-points) on 4 vCPUs (AMD EPYC), summing to 70 s.", "PBEsol+U DFPT Γ-point phonons, permittivity and Born charges with their ground state (9 atoms, 150 k-points, 6×6×6 k-mesh for the field's response in a reduced basis, 800-point k-mesh for the sum of the electric susceptibility, spin-polarised): 5.6 min on 16 vCPUs (AMD EPYC).", "Together these used 4.1 vCPU-hours."]}}